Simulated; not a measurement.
{"material": "amorphous Ge₄₄Te₃₂Se₂₄", "nominal_atomic_percent": {"Ge": 44.0, "Se": 24.0, "Te": 32.0}, "how_its_cells_were_made": "A learned potential (a NEP) cooled 6 melts of about 100 atoms (starting temperature 1200 K) at 0.7 to 2.1 K/ps, under 0.3 GPa, and another, PET-MAD, annealed them. VASP, in r²SCAN+rVV10 without spin, then relaxed each glass's atoms and volume at 0 K. The melts were cooled under a load, which was chosen to bring six trial glasses near their measured densities. So fast a quench leaves more disorder than a real glass has, and the composition may really crystallise or unmix.", "cell": "Number 6 of 6. One cell's values scatter about the glass's.", "atoms_in_the_cell": {"Ge": 44, "Se": 24, "Te": 32}, "structure": {"method": "A learned potential's quench, last relaxed in r²SCAN+rVV10 by our DFT code.", "cubic_cell_side_angstrom": 14.355, "positions_angstrom": {"Ge": [[3.32, 12.44, 3.42], [12.44, 12.19, 9.44], [6.4, 5.54, 4.96], [14.31, 13.16, 4.05], [5.42, 14.08, 13.17], [11.38, 7.03, 10.98], [13.82, 6.39, 14.12], [0.65, 5.28, 11.09], [4.97, 1.18, 10.2], [11.18, 13.19, 13.44], [3.46, 3.73, 4.42], [9.16, 4.56, 11.99], [0.23, 9.49, 0.86], [0.48, 3.82, 7.52], [6.18, 3.35, 13.16], [7.23, 8.71, 13.39], [4.31, 8.7, 9.12], [5.45, 11.11, 1.12], [9.58, 11.99, 5.42], [2.83, 13.7, 1.19], [8.67, 11.04, 1.72], [6.59, 7.43, 2.57], [11.9, 6.79, 2.68], [13.22, 9.8, 9.09], [1.56, 11.65, 7.63], [7.45, 11.52, 3.98], [11.1, 0.92, 7.48], [8.73, 2.04, 4.55], [12.61, 2.67, 10.25], [0.32, 9.67, 3.39], [14.04, 13.52, 10.86], [0.46, 0.25, 0.18], [11.11, 14.34, 2.4], [1.46, 1.3, 10.27], [3.65, 2.81, 1.99], [2.6, 8.83, 12.15], [9.53, 5.56, 3.17], [9.78, 9.87, 9.16], [3.51, 5.95, 7.09], [11.8, 4.97, 9.56], [0.93, 5.66, 2.82], [8.5, 8.7, 5.66], [8.43, 1.91, 10.15], [4.11, 12.41, 9.94]], "Se": [[8.82, 0.32, 2.79], [11.05, 5.64, 12.93], [1.5, 7.31, 0.95], [13.5, 11.12, 4.95], [13.46, 12.39, 12.95], [8.9, 2.32, 12.64], [10.42, 11.62, 10.61], [12.35, 8.34, 0.75], [13.9, 1.73, 8.39], [4.95, 9.49, 11.26], [13.01, 4.88, 1.62], [11.43, 8.71, 7.93], [11.85, 12.89, 7.27], [2.12, 7.78, 9.69], [6.44, 9.25, 4.39], [9.39, 4.49, 9.51], [12.99, 5.41, 7.53], [2.04, 13.87, 4.91], [10.3, 9.73, 4.52], [5.57, 7.04, 8.04], [10.98, 0.9, 10.15], [0.07, 12.63, 1.75], [7.25, 5.63, 12.91], [3.59, 1.13, 12.19]], "Te": [[8.87, 8.03, 10.72], [8.02, 10.74, 7.42], [9.22, 6.11, 5.84], [8.31, 0.82, 6.81], [13.84, 7.38, 4.48], [12.54, 0.68, 4.46], [0.86, 3.26, 4.99], [2.86, 9.89, 4.04], [3.61, 6.34, 4.17], [1.48, 11.55, 10.43], [4.93, 8.48, 0.67], [4.46, 4.83, 0.62], [11.26, 11.79, 1.62], [10.84, 3.6, 4.59], [0.81, 9.01, 7.49], [3.12, 6.18, 12.0], [3.66, 11.96, 13.66], [5.87, 3.58, 10.28], [1.11, 2.47, 1.71], [13.34, 8.72, 11.49], [7.05, 3.54, 3.21], [3.43, 0.27, 8.3], [7.59, 11.54, 13.72], [4.99, 3.64, 6.59], [14.22, 2.85, 12.32], [5.52, 13.09, 4.74], [5.17, 0.73, 1.47], [11.98, 1.25, 0.32], [8.85, 8.42, 1.34], [2.35, 3.99, 9.34], [4.22, 10.89, 7.63], [6.88, 13.77, 10.47]]}}, "density": {"method": "The volume that VASP's r²SCAN+rVV10 gave after the learned potential's quench.", "known_error": "It was about 4% under the measured density in 32 chalcogenide glasses and films.", "g_per_cm3": 5.15}, "thermal_conductivity": {"method": "Calculated by the harmonic theory of Allen and Feldman, in r²SCAN+rVV10 without spin, by our plane-wave PAW DFT code. That relaxed the cell's atoms again at its volume, to 0.003 eV/Å, and found its force constants by perturbation theory, at 300 eV and Γ. They were interpolated to 4×4×4 wavevectors, with the long-ranged forces of the Born charges. A mode's diffusivity sums its couplings to the others by the heat flux, and we gave that sum's delta function a Gaussian's standard deviation of 0.35 meV, which is four spacings of the lower half of the modes. The modes have Bose–Einstein statistics, and the structure is frozen at every temperature. Anharmonicity, the long free paths of sound waves, any electrons' heat and a film's interfaces are left out.", "known_error": "It usually reads low, and it failed its check on changes. For about 35 chalcogenide glasses and films at room temperature, it gave a median of about 0.75 of the measured value, and 0.6 to 1.15 for eight in ten. Most bulk selenides read about 0.7, as did Ge₂Sb₂Te₅, the best-measured film, while one laboratory's films and two Te-rich glasses mostly read high. It followed the changes among bulk Ge–Ga–Se glasses, but among like tellurides it did worse than assuming none. Other temperatures are unchecked, and many such glasses soften or crystallise below 600 K.", "at_300_k_w_per_m_k": 0.165, "along_x_y_and_z_at_300_k_w_per_m_k": [0.179, 0.172, 0.143], "by_temperature_w_per_m_k": {"100 K": 0.151, "150 K": 0.159, "200 K": 0.162, "250 K": 0.164, "300 K": 0.165, "400 K": 0.166, "500 K": 0.166, "600 K": 0.166}}, "dielectric_response": {"method": "Perturbation theory in r²SCAN+rVV10 by our DFT code, on one shifted k-point, with the ions' part from the harmonic modes at Γ. One soft mode can dominate that part in a cell.", "known_error": "These weren't checked against measurements, and defect levels in a quenched cell's gap can inflate them. In 99 chalcogenide cells the electronic constant was a median 6% above that of a method in VASP, and the static one 9%. In this cell, the program warned that the k-points may be too few for this response.", "electronic_dielectric_constant": 14.8, "static_dielectric_constant": 30.7, "mean_born_charges_e": {"Ge": 2.28, "Se": -2.07, "Te": -1.59}}, "notes_on_the_results": {"remarks": ["2 of the 6 melts showed Bragg peaks at first, and ended amorphous only when cooled again, faster."]}, "run_times": ["r²SCAN+rVV10 relaxation, perturbation theory with a field and Allen–Feldman sums in our DFT code (100 atoms): 1,134 s on 16 vCPUs (AMD EPYC)."]}